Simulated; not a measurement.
{"formula": "Sr2PdGa3Sn4", "space_group": "P-4m2", "property": "electric field gradients and quadrupole couplings", "method": {"name": "r²SCAN", "program": "our DFT code", "known_error": "In our tests on 74 crystals, 83 quadrupole couplings of various elements lay typically 10% from the measured ones, and within 25% four times in five, though small ones can be far off."}, "notes": ["The gradients are for atoms at rest. Vzz is the tensor's principal value of largest size. A coupling is the size of eQVzz/h, for the isotope's tabulated quadrupole moment Q (Stone, IAEA, INDC(NDS)-0833, 2021). A site's number counts its element's sites in the structure's order.", "Spin–orbit coupling is left out, which can move the gradients at and beside Sn. In our tests it moved some heavy elements' by next to nothing, and Bi's in Bi₂Se₃ by over half.", "The gradient at Pd is what is left of large parts that cancel. In our repeats of gradients over 0.3 × 10²¹ V/m² that passed our other checks, our DFT code's and VASP's sizes differed by over a quarter at 3 of 36 sites of Pd and 12 of 55 of Pt.", "The remaining notes are on the crystal's structure and ground state.", "r²SCAN puts grey tin, the reference for Sn, about 0.1 eV per atom too far below white tin, the metal (against the real difference in Mehl et al., arXiv:2010.07168). So a metal's formation energy can be about 0.1 eV too high for each Sn atom, as our fit to measured intermetallics also finds, with a wide scatter. That changes its energy above the hull only where elemental Sn is a competing phase."], "caution": "Some of these results are doubtful; see the notes after them.", "values": {"sites": {"Sr": {"Vzz_1e21_V_per_m2": -1.71, "asymmetry": 0.66, "isotope": "87Sr", "quadrupole_coupling_size_MHz": 12.6, "highest_NQR_line_MHz": 2.03}, "Pd": {"Vzz_1e21_V_per_m2": -3.16, "asymmetry": 0.0, "isotope": "105Pd", "quadrupole_coupling_size_MHz": 50.5, "highest_NQR_line_MHz": 15.1}, "Ga1": {"Vzz_1e21_V_per_m2": -6.35, "asymmetry": 0.0, "Vzz_axis": "along c", "isotope": "69Ga", "quadrupole_coupling_size_MHz": 26.2, "highest_NQR_line_MHz": 13.1}, "Ga2": {"Vzz_1e21_V_per_m2": -3.14, "asymmetry": 0.21, "Vzz_axis": "along c (towards a neighbouring Sn)", "isotope": "69Ga", "quadrupole_coupling_size_MHz": 13.0, "highest_NQR_line_MHz": 6.53}, "Sn1": {"Vzz_1e21_V_per_m2": -11.9, "asymmetry": 0.0}, "Sn2": {"Vzz_1e21_V_per_m2": -14.8, "asymmetry": 0.0}, "Sn3": {"Vzz_1e21_V_per_m2": -11.6, "asymmetry": 0.51}}}, "structure": {"cell": {"a": 4.84, "c": 10.822}, "sites": [["Sr", "2g", 0, 0.5, 0.2311], ["Pd", "1a", 0, 0, 0], ["Ga", "1b", 0.5, 0.5, 0], ["Ga", "2g", 0, 0.5, 0.6326], ["Sn", "1c", 0.5, 0.5, 0.5], ["Sn", "1d", 0, 0, 0.5], ["Sn", "2g", 0, 0.5, 0.879]], "relaxed_in": "r²SCAN", "starting_structure": "a calculated one from the Alexandria database"}, "ground_state": {"method": "r²SCAN", "program": "our DFT code", "energy_above_hull_meV_per_atom": 104, "magnetic_order": "none"}, "notes_on_the_results": {"notes": ["By Löwdin's projections, Ga1's p orbital along the axis of Vzz holds 0.81 electrons, and the two across it 0.67 each on average; Ga2's p orbital along the axis of Vzz holds 0.76 electrons, and the two across it 0.74 each on average. These counts move charge from anions to cations, so they compare only between sites with like neighbours, and to about 0.03 electron. In our tests an imbalance of under 0.2 electron followed the gradient poorly.", "At Sr, Pd, Sn1, Sn2 and Sn3, a coarser mesh of k-points may change the gradient by up to a quarter, or by 0.04 × 10²¹ V/m² where it is small."]}, "run_times": {"this_property": ["Our DFT code, r²SCAN single point with electric field gradients, 2 runs (10 atoms): 24 s (1,568 k-points) and 25 s (726 k-points) on 16 vCPUs (AMD EPYC).", "Our DFT code, r²SCAN single point (10 atoms, 384 k-points): 27 s on 4 vCPUs (AMD EPYC).", "Together these used 15 vCPU-minutes."]}}